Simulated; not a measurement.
{"formula": "Cu3N", "space_group": "Pm-3m", "property": "the gap and the moments in a hybrid functional", "method": {"name": "a hybrid functional, starting from the crystal as relaxed in r²SCAN", "program": "dft", "settings": {"hybrid": "r2SCANh"}, "run_in": "r²SCANh", "as_run": ["The DFT code calculated the crystal as relaxed in r²SCAN, with no atom moved, in r²SCANh, which has 10% exact exchange at every range, with the rest of exchange and correlation from r²SCAN."], "in_general": "Bands and any moments are made self-consistent in the hybrid from the ground state's magnetic order, with atoms held and without spin–orbit coupling. The less a crystal screens, the more exact exchange it needs. In our tests against 125 nonmagnetic solids' measured gaps, HSE06 was mostly nearer where PBE0 gave under 5 eV, which averaged 0.5 too wide. PBE0 was nearer above. Beyond 6.5 eV both fell short. The DFT code gives the levels and the moments, and our own scripts find the band edges among them.", "caveats": ["Those differ slightly, which adds to the error of any difference between the runs, and can by itself fail a check."]}, "notes": ["The DFT code calculated the crystal as relaxed in r²SCAN, with no atom moved, in r²SCANh, which has 10% exact exchange at every range, with the rest of exchange and correlation from r²SCAN."], "values": {"band_gap_by_r²SCANh_in_eV": 0.75}, "structure": {"cell": {"a": 3.788}, "sites": [["Cu", "3c", 0, 0.5, 0.5], ["N", "1b", 0.5, 0.5, 0.5]], "relaxed_in": "r²SCAN", "starting_structure": "a measured one from the Crystallography Open Database"}, "notes_on_the_results": {"notes": ["Band gap (r²SCANh): 0.75 eV, indirect, from R to M. The least direct gap is 1.43 eV, at a point near k = (0.5, 0.5, 0.26). r²SCAN's own gap is 0.23 eV, and its least direct gap is 0.81 eV. Here k is in the reciprocal axes of the conventional cell."]}, "run_times": {"this_calculation": ["r²SCANh single point (4 atoms, 256 k-points): 4 s on 16 vCPUs (AMD EPYC).", "r²SCANh single point with band energies, 3 runs (4 atoms, 256 k-points): from 9 s (bands at 6 k-points) to 14 s (bands at 7 k-points) on 16 vCPUs (AMD EPYC), summing to 33 s.", "r²SCANh single point (4 atoms, 256 k-points): 5 s on 16 vCPUs (AMD EPYC).", "Together these used 11 vCPU-minutes."]}}